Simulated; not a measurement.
{"formula": "CuRu2O6", "space_group": "P4_2/mnm", "property": "Raman spectrum", "method": {"name": "harmonic modes at Γ, from force constants by displacements in r²SCAN", "program": "The DFT code, with our own scripts for the modes and their symmetries", "known_error": "In our tests on 8 metals, half of 23 measured Raman lines were met within 2.1%, but three were 13 to 15% off."}, "notes": ["Only a few kinds of bond are examined in naming a mode's motion, so it may also stretch others.", "The lines' areas aren't calculated.", "The magnetic order has less symmetry than the atoms, and the modes are averaged over its domains, so any splitting that it causes is left out.", "Scattering by magnons is left out.", "The k-points can move a metal's low modes far: in our tests a denser mesh raised one by half in one metal, and made a large imaginary one real in another.", "The remaining notes are on the crystal's structure and ground state.", "Without a U, r²SCAN can turn an insulating oxide or halide with moments into a metal.", "r²SCAN can give a metal moments that are too large, or that the real one lacks, and can choose the wrong order."], "caution": "Some of these results are doubtful; see the notes after them.", "values": {"lines_allowed_by_symmetry": 16, "strongest_line_cm-1": null, "strongest_line_percent_of_area": null, "strongest_line_efficiency_1e-9_per_cm_per_sr": null, "total_efficiency_1e-9_per_cm_per_sr": null, "lines": [{"frequency_cm-1": 100, "symmetry": "Eg", "kinetic_energy_and_motion": "Ru 70%, O 30%"}, {"frequency_cm-1": 117, "symmetry": "B1g", "kinetic_energy_and_motion": "O 100%"}, {"frequency_cm-1": 262, "symmetry": "B2g", "kinetic_energy_and_motion": "Ru 65%, O 35%"}, {"frequency_cm-1": 266, "symmetry": "Eg", "kinetic_energy_and_motion": "Ru 73%, O 27%"}, {"frequency_cm-1": 276, "symmetry": "Eg", "kinetic_energy_and_motion": "Ru 51%, O 49%"}, {"frequency_cm-1": 324, "symmetry": "B1g", "kinetic_energy_and_motion": "O 100%"}, {"frequency_cm-1": 338, "symmetry": "A1g", "kinetic_energy_and_motion": "Ru 92%"}, {"frequency_cm-1": 346, "symmetry": "Eg", "kinetic_energy_and_motion": "O 99%"}, {"frequency_cm-1": 411, "symmetry": "B2g", "kinetic_energy_and_motion": "O 82%, Ru 18%; stretches Cu–O"}, {"frequency_cm-1": 428, "symmetry": "A1g", "kinetic_energy_and_motion": "O 95%; stretches Cu–O and Ru–O"}, {"frequency_cm-1": 481, "symmetry": "Eg", "kinetic_energy_and_motion": "O 96%; stretches Ru–O"}, {"frequency_cm-1": 572, "symmetry": "A1g", "kinetic_energy_and_motion": "O 99%; stretches Cu–O and Ru–O"}, {"frequency_cm-1": 594, "symmetry": "Eg", "kinetic_energy_and_motion": "O 98%; stretches Ru–O"}, {"frequency_cm-1": 605, "symmetry": "B2g", "kinetic_energy_and_motion": "O 86%; stretches Ru–O and Cu–O"}, {"frequency_cm-1": 669, "symmetry": "A1g", "kinetic_energy_and_motion": "O 99%; stretches Ru–O"}, {"frequency_cm-1": 749, "symmetry": "B2g", "kinetic_energy_and_motion": "O 96%; stretches Ru–O"}], "optical_modes_by_where_symmetry_allows_them": {"Raman": "4A1g + 2B1g + 4B2g + 6Eg", "infrared": "4A2u + 8Eu", "neither Raman nor infrared": "A1u + 2A2g + 5B1u + B2u"}}, "structure": {"cell": {"a": 4.546, "c": 9.036}, "sites": [["Cu", "2a", 0, 0, 0], ["Ru", "4e", 0, 0, 0.3313], ["O", "4f", 0.3133, 0.3133, 0], ["O", "8j", 0.3011, 0.3011, 0.3286]], "relaxed_in": "r²SCAN", "starting_structure": "a guess, made by putting other elements into another crystal's structure, and relaxing or resizing it with learned potentials"}, "ground_state": {"method": "r²SCAN", "program": "dft", "energy_above_hull_meV_per_atom": 0, "magnetic_order": "ferrimagnetic"}, "notes_on_the_results": {"notes": ["In r²SCAN the crystal has no gap, so any laser would be in resonance.", "A separate calculation of its harmonic spectrum, by frozen waves, found no imaginary mode at its own wavevectors.", "The remaining notes are on the crystal's structure and ground state.", "In its magnetic order, a distortion shifts atoms by up to 0.01 Å, which is averaged out in the structure that is given.", "The ground state leaves out spin–orbit coupling, which is strong on Ru, and can change or remove the moments, and with them the order and any gap."]}, "run_times": {"this_property": ["r²SCAN finite-difference Γ-point phonons with their ground state (36 atoms, 243 k-points, spin-polarised): 3.8 h on 16 vCPUs (AMD EPYC)."]}}